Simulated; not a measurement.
{"formula": "La3VO5(OH)3", "space_group": "P2_1/m", "property": "phonon spectrum", "method": {"name": "harmonic phonons by finite displacements in r²SCAN+U", "program": "The DFT code for the forces and phonopy 4.13 for the interpolation, with our own scripts for the force constants and sums", "known_error": "In our tests of r²SCAN on magnetic insulators, mostly with a U, the highest optical frequency at Γ, without any longitudinal shift, was typically 1% from the measured one and at worst 35% (17 crystals), and the entropy, which lacks the spins' part, up to 22% too low (4)."}, "notes": ["The force constants are from frozen waves at 8 distinct wavevectors, on a superlattice that is at least 11 Å across.", "The LO–TO splitting is from Born charges and ε∞ found by perturbation theory with PBEsol+U, on the crystal as relaxed in PBEsol+U, with a U of 2.4 eV on V, so the longitudinal modes and the highest frequency are less sure than the rest.", "The optical frequencies at Γ are without the shift of the longitudinal modes.", "The sums over the modes are given whether or not the crystal survives to each temperature, and leave out anharmonicity, thermal expansion and the spins' part.", "An instability between the calculated wavevectors could be missed, as could a weak one to a uniform strain.", "The Debye temperature is that of a Debye spectrum with the same mean frequency, and can lie far from the usual one, which rests on the sound waves.", "The dispersion's lines are in the reciprocal axes of the conventional cell, and run from Γ up to the wave that doubles the primitive cell. A point with * is interpolated, which is least sure for the lowest branches, and can make a real mode imaginary. At ζ = 0 the longitudinal modes have their shift for that direction.", "Wavevectors q are in the reciprocal axes of the conventional cell.", "The remaining notes are on the crystal's structure and ground state.", "r²SCAN+U can choose the wrong magnetic order, or give one to a crystal that really has none.", "A U can give moments to a compound with one d electron that really has none, as it does the metal SrVO₃, and VO₂, whose ions really pair."], "caution": "The crystal's structure or ground state is in some doubt; see the notes after the results.", "structure": {"cell": {"a": 5.689, "b": 10.685, "c": 6.405, "beta": 104.53}, "sites": [["La", "2e", 0.2235, 0.25, 0.1993], ["La", "4f", 0.3114, 0.0435, 0.6984], ["V", "2e", 0.8092, 0.25, 0.5284], ["O", "2e", 0.4624, 0.25, 0.9118], ["O", "2e", 0.9457, 0.25, 0.7975], ["O", "4f", 0.0112, 0.628, 0.5962], ["O", "4f", 0.2651, 0.021, 0.0692], ["O", "4f", 0.4565, 0.6325, 0.5397], ["H", "2e", 0.6329, 0.25, 0.9133], ["H", "4f", 0.155, 0.5412, 0.0989]], "relaxed_in": "r²SCAN+U (U = 1 eV on V)", "starting_structure": "a calculated one from the Materials Project"}, "values": {"has_imaginary_modes": false, "highest_frequency_cm-1": 3768, "optical_frequencies_at_gamma_cm-1": [48, 72, 81, 88, 91, 109, 117, 124, 125, 128, 137, 142, 145, 154, 157, 164, 167, 175, 178, 182, 190, 196, 198, 217, 218, 223, 225, 229, 233, 240, 244, 256, 256, 257, 258, 266, 278, 280, 286, 288, 294, 297, 308, 312, 321, 326, 326, 335, 354, 360, 362, 399, 413, 435, 437, 440, 444, 452, 456, 458, 476, 492, 507, 513, 524, 526, 546, 563, 627, 628, 637, 640, 654, 660, 679, 710, 746, 754, 769, 817, 820, 3686, 3686, 3758, 3758, 3761, 3764], "highest_longitudinal_frequency_at_gamma_cm-1": 3768, "frequencies_at_zone_boundary_cm-1": {"q = (0, 1/2, 0)": [34, 34, 44, 44, 74, 74, 95, 95, 107, 107, 124, 124, 137, 137, 137, 137, 159, 159, 166, 166, 182, 182, 187, 187, 196, 196, 217, 217, 227, 227, 234, 234, 244, 244, 255, 255, 266, 266, 278, 278, 285, 285, 293, 293, 304, 304, 314, 314, 334, 334, 349, 349, 362, 362, 417, 417, 429, 429, 442, 442, 456, 456, 475, 475, 498, 498, 536, 536, 546, 546, 617, 617, 639, 639, 651, 651, 671, 671, 727, 727, 765, 765, 819, 819, 3686, 3686, 3758, 3758, 3764, 3764], "q = (1/2, 0, 1/2)": [35, 73, 76, 82, 90, 90, 94, 97, 102, 106, 109, 125, 136, 137, 140, 147, 151, 158, 159, 162, 169, 173, 197, 201, 203, 206, 209, 215, 225, 226, 232, 240, 244, 249, 257, 258, 266, 274, 278, 291, 298, 305, 306, 308, 310, 314, 316, 320, 335, 344, 347, 361, 368, 373, 385, 395, 408, 426, 440, 455, 456, 464, 484, 495, 501, 509, 514, 534, 555, 558, 562, 582, 603, 634, 635, 659, 679, 689, 696, 744, 755, 777, 825, 826, 3687, 3688, 3757, 3759, 3762, 3766], "q = (0, 1/2, 1/2)": [53, 53, 72, 72, 98, 98, 102, 102, 103, 103, 114, 114, 125, 125, 140, 140, 152, 152, 160, 160, 172, 172, 188, 188, 209, 209, 227, 227, 230, 230, 238, 238, 247, 247, 253, 253, 262, 262, 272, 272, 279, 279, 294, 294, 308, 308, 320, 320, 337, 337, 346, 346, 362, 362, 411, 411, 419, 419, 441, 441, 456, 456, 480, 480, 504, 504, 528, 528, 555, 555, 575, 575, 616, 616, 658, 658, 675, 675, 726, 726, 765, 765, 853, 853, 3687, 3687, 3758, 3758, 3762, 3762], "q = (0, 0, 1/2)": [55, 58, 59, 62, 79, 94, 100, 101, 106, 111, 115, 116, 126, 133, 140, 142, 151, 157, 160, 165, 166, 175, 178, 196, 208, 218, 219, 221, 230, 230, 238, 240, 246, 252, 253, 253, 259, 266, 267, 277, 278, 279, 292, 296, 298, 314, 319, 320, 327, 332, 340, 354, 375, 377, 392, 397, 437, 438, 442, 449, 452, 453, 478, 480, 503, 507, 518, 539, 542, 547, 563, 573, 618, 631, 659, 662, 666, 680, 705, 750, 754, 768, 854, 855, 3687, 3687, 3757, 3759, 3761, 3763], "q = (1/2, 0, 0)": [56, 74, 77, 83, 84, 88, 98, 100, 105, 110, 112, 113, 126, 138, 144, 147, 149, 149, 160, 172, 174, 184, 191, 203, 206, 208, 208, 212, 223, 224, 235, 242, 258, 259, 262, 268, 274, 279, 281, 281, 299, 300, 301, 303, 305, 312, 313, 324, 328, 334, 355, 358, 369, 384, 392, 395, 402, 434, 435, 442, 457, 458, 479, 496, 496, 503, 506, 534, 555, 564, 586, 589, 630, 632, 636, 657, 668, 689, 692, 745, 754, 776, 824, 826, 3688, 3688, 3757, 3759, 3762, 3765], "q = (1/2, 1/2, 0)": [62, 62, 77, 77, 88, 88, 97, 97, 115, 115, 122, 122, 137, 137, 141, 141, 147, 147, 159, 159, 180, 180, 195, 195, 206, 206, 211, 211, 229, 229, 245, 245, 257, 257, 262, 262, 274, 274, 282, 282, 298, 298, 302, 302, 309, 309, 317, 317, 330, 330, 351, 351, 384, 384, 393, 393, 417, 417, 442, 442, 457, 457, 488, 488, 506, 506, 523, 523, 541, 541, 592, 592, 620, 620, 650, 650, 682, 682, 718, 718, 769, 769, 825, 825, 3688, 3688, 3758, 3758, 3764, 3764], "q = (1/2, 1/2, 1/2)": [66, 66, 75, 75, 94, 94, 96, 96, 101, 101, 119, 119, 131, 131, 146, 146, 154, 154, 159, 159, 177, 177, 197, 197, 202, 202, 211, 211, 228, 228, 240, 240, 242, 242, 267, 267, 274, 274, 282, 282, 290, 290, 305, 305, 315, 315, 321, 321, 344, 344, 348, 348, 367, 367, 390, 390, 428, 428, 435, 435, 465, 465, 490, 490, 512, 512, 522, 522, 548, 548, 570, 570, 623, 623, 645, 645, 688, 688, 716, 716, 770, 770, 825, 825, 3688, 3688, 3758, 3758, 3764, 3764]}, "dispersion_cm-1": {"(ζ, 0, 0)": {"ζ = 0": [0, 0, 0, 48, 72, 81, 88, 91, 111, 117, 125, 125, 128, 137, 143, 145, 154, 157, 164, 167, 175, 178, 182, 190, 196, 217, 218, 218, 225, 229, 230, 233, 240, 244, 256, 257, 257, 266, 278, 280, 285, 286, 294, 297, 308, 311, 312, 326, 326, 335, 338, 354, 360, 362, 399, 413, 435, 437, 440, 450, 456, 457, 458, 476, 507, 513, 524, 526, 546, 563, 600, 628, 637, 637, 640, 655, 660, 679, 710, 746, 754, 769, 820, 826, 3687, 3689, 3757, 3758, 3761, 3767], "ζ = 1/4*": [37, 43, 66, 75, 76, 86, 97, 97, 104, 109, 116, 124, 128, 129, 138, 144, 151, 156, 162, 175, 176, 186, 189, 190, 195, 210, 214, 219, 221, 231, 235, 238, 241, 258, 260, 260, 266, 275, 282, 283, 292, 294, 295, 302, 304, 310, 315, 322, 324, 336, 351, 353, 363, 365, 391, 408, 429, 437, 439, 444, 446, 456, 476, 492, 502, 503, 517, 530, 537, 579, 594, 606, 631, 635, 636, 655, 665, 686, 698, 746, 755, 773, 822, 826, 3687, 3689, 3757, 3759, 3762, 3766], "ζ = 1/2": [56, 74, 77, 83, 84, 88, 98, 100, 105, 110, 112, 113, 126, 138, 144, 147, 149, 149, 160, 172, 174, 184, 191, 203, 206, 208, 208, 212, 223, 224, 235, 242, 258, 259, 262, 268, 274, 279, 281, 281, 299, 300, 301, 303, 305, 312, 313, 324, 328, 334, 355, 358, 369, 384, 392, 395, 402, 434, 435, 442, 457, 458, 479, 496, 496, 503, 506, 534, 555, 564, 586, 589, 630, 632, 636, 657, 668, 689, 692, 745, 754, 776, 824, 826, 3688, 3688, 3757, 3759, 3762, 3765]}, "(0, ζ, 0)": {"ζ = 0": [0, 0, 0, 55, 72, 81, 89, 91, 109, 117, 124, 125, 131, 137, 143, 150, 154, 157, 164, 167, 175, 182, 185, 190, 196, 198, 218, 222, 223, 225, 230, 233, 244, 256, 256, 257, 258, 263, 278, 280, 284, 287, 288, 294, 308, 312, 313, 321, 326, 326, 335, 354, 362, 382, 399, 418, 435, 438, 440, 444, 452, 456, 458, 492, 492, 507, 524, 526, 546, 563, 603, 627, 637, 640, 645, 654, 660, 679, 710, 746, 757, 769, 817, 820, 3686, 3687, 3757, 3758, 3763, 3764], "ζ = 1/4*": [18, 22, 41, 50, 64, 81, 85, 102, 105, 115, 124, 125, 130, 136, 140, 149, 155, 160, 162, 166, 180, 182, 185, 189, 196, 197, 217, 220, 224, 226, 230, 237, 244, 246, 255, 256, 264, 264, 278, 279, 285, 287, 287, 297, 302, 309, 314, 316, 330, 335, 336, 355, 359, 373, 406, 421, 428, 436, 439, 446, 452, 457, 463, 486, 492, 505, 528, 533, 543, 557, 608, 624, 637, 640, 647, 654, 663, 677, 715, 739, 761, 768, 818, 820, 3686, 3686, 3758, 3758, 3763, 3764], "ζ = 1/2": [34, 34, 44, 44, 74, 74, 95, 95, 107, 107, 124, 124, 137, 137, 137, 137, 159, 159, 166, 166, 182, 182, 187, 187, 196, 196, 217, 217, 227, 227, 234, 234, 244, 244, 255, 255, 266, 266, 278, 278, 285, 285, 293, 293, 304, 304, 314, 314, 334, 334, 349, 349, 362, 362, 417, 417, 429, 429, 442, 442, 456, 456, 475, 475, 498, 498, 536, 536, 546, 546, 617, 617, 639, 639, 651, 651, 671, 671, 727, 727, 765, 765, 819, 819, 3686, 3686, 3758, 3758, 3764, 3764]}, "(0, 0, ζ)": {"ζ = 0": [0, 0, 0, 48, 72, 81, 88, 91, 109, 117, 124, 125, 128, 137, 143, 145, 154, 157, 166, 173, 175, 178, 182, 196, 196, 217, 218, 222, 225, 229, 233, 240, 244, 245, 256, 257, 257, 266, 269, 278, 280, 286, 294, 294, 297, 308, 312, 324, 326, 335, 354, 360, 362, 365, 399, 413, 437, 440, 444, 450, 456, 458, 476, 486, 501, 507, 513, 524, 526, 547, 563, 628, 635, 637, 640, 656, 660, 686, 710, 746, 754, 769, 820, 861, 3687, 3687, 3757, 3758, 3761, 3765], "ζ = 1/4*": [36, 37, 52, 69, 71, 77, 90, 90, 111, 117, 122, 123, 127, 129, 140, 146, 151, 154, 165, 167, 171, 178, 187, 191, 203, 216, 218, 223, 226, 229, 232, 244, 246, 247, 256, 257, 259, 264, 271, 274, 278, 279, 289, 295, 307, 311, 317, 322, 324, 335, 347, 353, 367, 372, 395, 407, 438, 439, 441, 450, 454, 456, 478, 480, 499, 509, 516, 533, 534, 543, 564, 599, 624, 636, 653, 658, 665, 682, 708, 748, 754, 768, 835, 861, 3687, 3687, 3757, 3759, 3761, 3764], "ζ = 1/2": [55, 58, 59, 62, 79, 94, 100, 101, 106, 111, 115, 116, 126, 133, 140, 142, 151, 157, 160, 165, 166, 175, 178, 196, 208, 218, 219, 221, 230, 230, 238, 240, 246, 252, 253, 253, 259, 266, 267, 277, 278, 279, 292, 296, 298, 314, 319, 320, 327, 332, 340, 354, 375, 377, 392, 397, 437, 438, 442, 449, 452, 453, 478, 480, 503, 507, 518, 539, 542, 547, 563, 573, 618, 631, 659, 662, 666, 680, 705, 750, 754, 768, 854, 855, 3687, 3687, 3757, 3759, 3761, 3763]}}, "density_of_states": {"bin_width_cm-1": 200, "percent_of_modes": [27, 34, 18, 11, 2, 0, 0, 0, 0, 0, 0, 0, 0, 0, 0, 0, 0, 0, 7]}, "mean_frequency_cm-1": 568, "mean_frequency_by_element_cm-1": {"La": 138, "V": 367, "O": 376, "H": 1577}, "debye_temperature_of_the_mean_frequency_K": 1089, "widest_gap_cm-1": 2825, "branch_groups": [{"branches": 82, "range_cm-1": [0, 777], "kinetic_energy_percent": {"O": 56, "La": 22, "H": 15}}, {"branches": 2, "range_cm-1": [817, 861], "kinetic_energy_percent": {"O": 75, "V": 22}}, {"branches": 2, "range_cm-1": [3686, 3691], "kinetic_energy_percent": {"H": 94}}, {"branches": 4, "range_cm-1": [3757, 3768], "kinetic_energy_percent": {"H": 94}}], "zero_point_energy_meV_per_atom": 105.6, "vibrational_free_energy_meV_per_atom": {"50 K": 105, "100 K": 104, "200 K": 94, "298 K": 78, "600 K": -7, "1000 K": -172}, "vibrational_entropy_J_per_K_mol_atoms": {"50 K": 1.4, "100 K": 5.1, "200 K": 12.9, "298 K": 19.5, "600 K": 33.6, "1000 K": 45.0}, "isochoric_heat_capacity_J_per_K_mol_atoms": {"50 K": 3.0, "100 K": 7.9, "200 K": 14.7, "298 K": 18.1, "600 K": 21.7, "1000 K": 22.9}, "isochoric_specific_heat_at_298_K_J_per_g_K": 0.455, "mean_on_site_force_constant_N_per_m": {"La": 202, "V": 537, "O": 237, "H": 276}, "rms_displacement_along_one_axis_at_298_K_Å": {"La": 0.075, "V": 0.072, "O": 0.102, "H": 0.195}, "rms_displacement_along_one_axis_at_0_K_Å": {"La": 0.033, "V": 0.038, "O": 0.063, "H": 0.156}, "rms_displacement_by_axis_at_298_K_Å": {"La": {"a": 0.078, "b": 0.077, "c": 0.071}, "V": {"a": 0.065, "b": 0.079, "c": 0.073}, "O": {"a": 0.095, "b": 0.111, "c": 0.099}, "H": {"a": 0.165, "b": 0.203, "c": 0.199}}}, "ground_state": {"method": "r²SCAN+U", "program": "dft", "energy_above_hull_meV_per_atom": 0, "magnetic_order": "ferromagnetic", "kind_of_order_is_decided_in_this_method": false}, "notes_on_the_results": {"notes": ["The zone's boundary is listed only where a wave doubles the cell. The softest mode there has 69% of its kinetic energy on La and 23% on O, and moves the atoms mostly along a.", "The forces are those of its calculated ferromagnetic order at 0 K.", "The remaining notes are on the crystal's structure and ground state.", "The magnetic order is undecided, since the lowest states are too close to rank with confidence.", "The gap depends on the order: in r²SCAN+U and on the same k-points, another state, with opposed spins and no net moment, has a gap that is 0.05 eV wider."]}, "run_times": {"this_property": ["r²SCAN+U single point, 218 runs (spin-polarised): from 39 s (30 atoms, 96 k-points) to 7.2 min (60 atoms, 48 k-points) on 16 vCPUs, summing to 11 h.", "PBEsol+U single point, 2 runs (30 atoms, 36 k-points, spin-polarised): 33 to 37 s each on 4 vCPUs (Intel Xeon).", "PBEsol+U single point (30 atoms, 120 k-points, spin-polarised): 27 s on 16 vCPUs (AMD EPYC).", "PBEsol+U search for the lowest filling of the orbitals (30 atoms, 8 k-points, spin-polarised, light settings): 30 s on 4 vCPUs (AMD EPYC).", "PBEsol+U relaxation (30 atoms, 36 k-points, spin-polarised, 7 steps): 44 s on 16 vCPUs (Intel Xeon).", "PBEsol+U single point with band energies, 3 runs (30 atoms, 120 k-points, spin-polarised): from 24 s (bands at 11 k-points) to 50 s (bands at 77 k-points) on 16 vCPUs, summing to 1.8 min.", "PBEsol+U DFPT permittivity and Born charges with their ground state (30 atoms, 48 k-points, further k-points of its own for the field's response, spin-polarised): 2.1 min on 16 vCPUs (Intel Xeon).", "phonopy, phonon spectrum and thermal properties from given force constants (30 atoms): 28 s on 4 vCPUs (Intel Xeon).", "phonopy, phonon density of states from given force constants (30 atoms): 9 s on 4 vCPUs (Intel Xeon).", "phonopy, phonon dispersion from given force constants (30 atoms): 2 s on 4 vCPUs (Intel Xeon).", "Together these used 173 vCPU-hours."]}}